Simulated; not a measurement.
{"series": "dissociative adsorption, as the crystal changes (reaction: Si₂H₆(g) → Si₂H₅* + H*; face: (001)-2×1; cover of the other sites: none; strain: that of growth on Si; at the two atoms of one dimer (bare Ge and bare Ge))", "what_changes": "the crystal", "about": "These values are gathered from the members' own records, and the series may have further members that aren't given here. A pair of members is compared in the methods that have both. The methods disagree on it if two put it in opposite orders, each by more than any stated margin, and it's otherwise too close to tell if one is within that margin. Signs are counted likewise. A percentage is null where the mean size is within the margin. Agreement between methods doesn't show that they're right.", "quantities": [{"quantity": "the barrier from the lowest earlier minimum on the surface to the saddle, in eV", "methods_and_checks": ["Plane-wave PAW DFT on slabs in the DFT code, with no zero-point terms. A learned potential proposed the structures, r²SCAN+rVV10 converged them, and any other method is a single point on those. This sort of step missed our check against measurements. Against 3 measured activation energies of hydrides' and HCl's sticking on Si(001) and Ge(001), with zero-point terms added and the lowest of our mechanisms for each, r²SCAN+rVV10 was off by 0.33 eV on average (98% of their mean size), and too low in each. On the same structures the error was 0.26 eV (77%) in HSE06-D3(BJ), 0.21 eV (62%) in rev-vdW-DF2, 0.19 eV (57%) in RPBE. An apparent activation energy of sticking is only a rough measure of the saddle's energy from the gas. RPBE has no dispersion term, so can put a state that dispersion binds, as it does a large adsorbed molecule, far too high. The methods' agreement is therefore also counted without it."], "members": [{"member": "Si", "r²SCAN+rVV10": 0.51, "HSE06-D3(BJ)": 0.62, "rev-vdW-DF2": 0.63, "RPBE": 0.5}, {"member": "Si₀.₅Ge₀.₅", "r²SCAN+rVV10": 0.5, "HSE06-D3(BJ)": 0.62, "rev-vdW-DF2": 0.64, "RPBE": 0.6}, {"member": "Si₀.₇₅Ge₀.₂₅", "r²SCAN+rVV10": 0.5, "HSE06-D3(BJ)": 0.6, "rev-vdW-DF2": 0.61, "RPBE": 0.72}], "agreement": {"margin": 0.03, "all methods but RPBE": {"on_each_member's_sign": {"agree": 3, "disagree": 0}, "on_each_pair's_order": {"agree": 0, "disagree": 0, "too_close_to_tell": 3}}, "all methods": {"on_each_member's_sign": {"agree": 3, "disagree": 0}, "on_each_pair's_order": {"agree": 0, "disagree": 0, "too_close_to_tell": 3}}, "HSE06-D3(BJ) against r²SCAN+rVV10": {"on_each_member's_sign": {"agree": 3, "disagree": 0}, "on_each_pair's_order": {"agree": 0, "disagree": 0, "too_close_to_tell": 3}, "mean_difference": 0.11, "mean_absolute_difference_as_percent_of_the_mean_size": 21.9, "mean_absolute_difference_in_changes_between_members_as_percent_of_their_mean_size": null}, "rev-vdW-DF2 against r²SCAN+rVV10": {"on_each_member's_sign": {"agree": 3, "disagree": 0}, "on_each_pair's_order": {"agree": 0, "disagree": 0, "too_close_to_tell": 3}, "mean_difference": 0.123, "mean_absolute_difference_as_percent_of_the_mean_size": 24.5, "mean_absolute_difference_in_changes_between_members_as_percent_of_their_mean_size": null}, "RPBE against r²SCAN+rVV10": {"on_each_member's_sign": {"agree": 3, "disagree": 0}, "on_each_pair's_order": {"agree": 0, "disagree": 0, "too_close_to_tell": 3}, "mean_difference": 0.103, "mean_absolute_difference_as_percent_of_the_mean_size": 21.9, "mean_absolute_difference_in_changes_between_members_as_percent_of_their_mean_size": null}}}, {"quantity": "the largest rise on the whole way from the reactants to the products, any desorption included, in eV", "methods_and_checks": ["Plane-wave PAW DFT on slabs in the DFT code, with no zero-point terms. A learned potential proposed the structures, r²SCAN+rVV10 converged them, and any other method is a single point on those. This sort of step missed our check against measurements. Against 3 measured activation energies of hydrides' and HCl's sticking on Si(001) and Ge(001), with zero-point terms added and the lowest of our mechanisms for each, r²SCAN+rVV10 was off by 0.33 eV on average (98% of their mean size), and too low in each. On the same structures the error was 0.26 eV (77%) in HSE06-D3(BJ), 0.21 eV (62%) in rev-vdW-DF2, 0.19 eV (57%) in RPBE. An apparent activation energy of sticking is only a rough measure of the saddle's energy from the gas. RPBE has no dispersion term, so can put a state that dispersion binds, as it does a large adsorbed molecule, far too high. The methods' agreement is therefore also counted without it."], "members": [{"member": "Si", "r²SCAN+rVV10": 0.51, "HSE06-D3(BJ)": 0.62, "rev-vdW-DF2": 0.63, "RPBE": 0.65}, {"member": "Si₀.₅Ge₀.₅", "r²SCAN+rVV10": 0.5, "HSE06-D3(BJ)": 0.62, "rev-vdW-DF2": 0.64, "RPBE": 0.8}, {"member": "Si₀.₇₅Ge₀.₂₅", "r²SCAN+rVV10": 0.5, "HSE06-D3(BJ)": 0.6, "rev-vdW-DF2": 0.61, "RPBE": 0.83}], "agreement": {"margin": 0.03, "all methods but RPBE": {"on_each_member's_sign": {"agree": 3, "disagree": 0}, "on_each_pair's_order": {"agree": 0, "disagree": 0, "too_close_to_tell": 3}}, "all methods": {"on_each_member's_sign": {"agree": 3, "disagree": 0}, "on_each_pair's_order": {"agree": 0, "disagree": 0, "too_close_to_tell": 3}}, "HSE06-D3(BJ) against r²SCAN+rVV10": {"on_each_member's_sign": {"agree": 3, "disagree": 0}, "on_each_pair's_order": {"agree": 0, "disagree": 0, "too_close_to_tell": 3}, "mean_difference": 0.11, "mean_absolute_difference_as_percent_of_the_mean_size": 21.9, "mean_absolute_difference_in_changes_between_members_as_percent_of_their_mean_size": null}, "rev-vdW-DF2 against r²SCAN+rVV10": {"on_each_member's_sign": {"agree": 3, "disagree": 0}, "on_each_pair's_order": {"agree": 0, "disagree": 0, "too_close_to_tell": 3}, "mean_difference": 0.123, "mean_absolute_difference_as_percent_of_the_mean_size": 24.5, "mean_absolute_difference_in_changes_between_members_as_percent_of_their_mean_size": null}, "RPBE against r²SCAN+rVV10": {"on_each_member's_sign": {"agree": 3, "disagree": 0}, "on_each_pair's_order": {"agree": 0, "disagree": 0, "too_close_to_tell": 3}, "mean_difference": 0.257, "mean_absolute_difference_as_percent_of_the_mean_size": 51.0, "mean_absolute_difference_in_changes_between_members_as_percent_of_their_mean_size": null}}}, {"quantity": "the saddle's energy from the gas, in eV", "methods_and_checks": ["Plane-wave PAW DFT on slabs in the DFT code, with no zero-point terms. A learned potential proposed the structures, r²SCAN+rVV10 converged them, and any other method is a single point on those. This sort of step missed our check against measurements. Against 3 measured activation energies of hydrides' and HCl's sticking on Si(001) and Ge(001), with zero-point terms added and the lowest of our mechanisms for each, r²SCAN+rVV10 was off by 0.33 eV on average (98% of their mean size), and too low in each. On the same structures the error was 0.26 eV (77%) in HSE06-D3(BJ), 0.21 eV (62%) in rev-vdW-DF2, 0.19 eV (57%) in RPBE. An apparent activation energy of sticking is only a rough measure of the saddle's energy from the gas. RPBE has no dispersion term, so can put a state that dispersion binds, as it does a large adsorbed molecule, far too high. The methods' agreement is therefore also counted without it."], "members": [{"member": "Si", "r²SCAN+rVV10": -0.1, "HSE06-D3(BJ)": -0.19, "rev-vdW-DF2": 0.05, "RPBE": 0.65}, {"member": "Si₀.₅Ge₀.₅", "r²SCAN+rVV10": -0.14, "HSE06-D3(BJ)": -0.21, "rev-vdW-DF2": 0.09, "RPBE": 0.8}, {"member": "Si₀.₇₅Ge₀.₂₅", "r²SCAN+rVV10": -0.09, "HSE06-D3(BJ)": -0.15, "rev-vdW-DF2": 0.12, "RPBE": 0.83}], "agreement": {"margin": 0.03, "all methods but RPBE": {"on_each_member's_sign": {"agree": 0, "disagree": 3}, "on_each_pair's_order": {"agree": 0, "disagree": 1, "too_close_to_tell": 2}}, "all methods": {"on_each_member's_sign": {"agree": 0, "disagree": 3}, "on_each_pair's_order": {"agree": 0, "disagree": 1, "too_close_to_tell": 2}}, "HSE06-D3(BJ) against r²SCAN+rVV10": {"on_each_member's_sign": {"agree": 3, "disagree": 0}, "on_each_pair's_order": {"agree": 1, "disagree": 0, "too_close_to_tell": 2}, "mean_difference": -0.0733, "mean_absolute_difference_as_percent_of_the_mean_size": 66.7, "mean_absolute_difference_in_changes_between_members_as_percent_of_their_mean_size": 60.0}, "rev-vdW-DF2 against r²SCAN+rVV10": {"on_each_member's_sign": {"agree": 0, "disagree": 3}, "on_each_pair's_order": {"agree": 0, "disagree": 1, "too_close_to_tell": 2}, "mean_difference": 0.197, "mean_absolute_difference_as_percent_of_the_mean_size": 178.8, "mean_absolute_difference_in_changes_between_members_as_percent_of_their_mean_size": 160.0}, "RPBE against r²SCAN+rVV10": {"on_each_member's_sign": {"agree": 0, "disagree": 3}, "on_each_pair's_order": {"agree": 0, "disagree": 1, "too_close_to_tell": 2}, "mean_difference": 0.87, "mean_absolute_difference_as_percent_of_the_mean_size": 790.9, "mean_absolute_difference_in_changes_between_members_as_percent_of_their_mean_size": 380.0}}}, {"quantity": "the adsorption energy, in eV", "methods_and_checks": ["Plane-wave PAW DFT on slabs in the DFT code, with no zero-point terms. A learned potential proposed the structures, r²SCAN+rVV10 converged them, and any other method is a single point on those. This sort of step missed our check against measurements. Against 3 measured activation energies of hydrides' and HCl's sticking on Si(001) and Ge(001), with zero-point terms added and the lowest of our mechanisms for each, r²SCAN+rVV10 was off by 0.33 eV on average (98% of their mean size), and too low in each. On the same structures the error was 0.26 eV (77%) in HSE06-D3(BJ), 0.21 eV (62%) in rev-vdW-DF2, 0.19 eV (57%) in RPBE. An apparent activation energy of sticking is only a rough measure of the saddle's energy from the gas. RPBE has no dispersion term, so can put a state that dispersion binds, as it does a large adsorbed molecule, far too high. The methods' agreement is therefore also counted without it."], "members": [{"member": "Si", "r²SCAN+rVV10": -0.61, "HSE06-D3(BJ)": -0.8, "rev-vdW-DF2": -0.58, "RPBE": 0.15}, {"member": "Si₀.₅Ge₀.₅", "r²SCAN+rVV10": -0.64, "HSE06-D3(BJ)": -0.83, "rev-vdW-DF2": -0.56, "RPBE": 0.19}, {"member": "Si₀.₇₅Ge₀.₂₅", "r²SCAN+rVV10": -0.59, "HSE06-D3(BJ)": -0.75, "rev-vdW-DF2": -0.5, "RPBE": 0.11}], "agreement": {"margin": 0.03, "all methods but RPBE": {"on_each_member's_sign": {"agree": 3, "disagree": 0}, "on_each_pair's_order": {"agree": 1, "disagree": 0, "too_close_to_tell": 2}}, "all methods": {"on_each_member's_sign": {"agree": 0, "disagree": 3}, "on_each_pair's_order": {"agree": 0, "disagree": 2, "too_close_to_tell": 1}}, "HSE06-D3(BJ) against r²SCAN+rVV10": {"on_each_member's_sign": {"agree": 3, "disagree": 0}, "on_each_pair's_order": {"agree": 1, "disagree": 0, "too_close_to_tell": 2}, "mean_difference": -0.18, "mean_absolute_difference_as_percent_of_the_mean_size": 29.3, "mean_absolute_difference_in_changes_between_members_as_percent_of_their_mean_size": 60.0}, "rev-vdW-DF2 against r²SCAN+rVV10": {"on_each_member's_sign": {"agree": 3, "disagree": 0}, "on_each_pair's_order": {"agree": 1, "disagree": 0, "too_close_to_tell": 2}, "mean_difference": 0.0667, "mean_absolute_difference_as_percent_of_the_mean_size": 10.9, "mean_absolute_difference_in_changes_between_members_as_percent_of_their_mean_size": 120.0}, "RPBE against r²SCAN+rVV10": {"on_each_member's_sign": {"agree": 0, "disagree": 3}, "on_each_pair's_order": {"agree": 0, "disagree": 1, "too_close_to_tell": 2}, "mean_difference": 0.763, "mean_absolute_difference_as_percent_of_the_mean_size": 124.5, "mean_absolute_difference_in_changes_between_members_as_percent_of_their_mean_size": 260.0}}}, {"quantity": "the reaction energy, in eV", "methods_and_checks": ["Plane-wave PAW DFT on slabs in the DFT code, with no zero-point terms. A learned potential proposed the structures, r²SCAN+rVV10 converged them, and any other method is a single point on those. This sort of step missed our check against measurements. Against 3 measured activation energies of hydrides' and HCl's sticking on Si(001) and Ge(001), with zero-point terms added and the lowest of our mechanisms for each, r²SCAN+rVV10 was off by 0.33 eV on average (98% of their mean size), and too low in each. On the same structures the error was 0.26 eV (77%) in HSE06-D3(BJ), 0.21 eV (62%) in rev-vdW-DF2, 0.19 eV (57%) in RPBE. An apparent activation energy of sticking is only a rough measure of the saddle's energy from the gas. RPBE has no dispersion term, so can put a state that dispersion binds, as it does a large adsorbed molecule, far too high. The methods' agreement is therefore also counted without it."], "members": [{"member": "Si", "r²SCAN+rVV10": -1.92, "HSE06-D3(BJ)": -2.08, "rev-vdW-DF2": -1.6, "RPBE": -0.89}, {"member": "Si₀.₅Ge₀.₅", "r²SCAN+rVV10": -1.89, "HSE06-D3(BJ)": -2.06, "rev-vdW-DF2": -1.5, "RPBE": -0.74}, {"member": "Si₀.₇₅Ge₀.₂₅", "r²SCAN+rVV10": -1.91, "HSE06-D3(BJ)": -2.07, "rev-vdW-DF2": -1.54, "RPBE": -0.8}], "agreement": {"margin": 0.03, "all methods but RPBE": {"on_each_member's_sign": {"agree": 3, "disagree": 0}, "on_each_pair's_order": {"agree": 0, "disagree": 0, "too_close_to_tell": 3}}, "all methods": {"on_each_member's_sign": {"agree": 3, "disagree": 0}, "on_each_pair's_order": {"agree": 0, "disagree": 0, "too_close_to_tell": 3}}, "HSE06-D3(BJ) against r²SCAN+rVV10": {"on_each_member's_sign": {"agree": 3, "disagree": 0}, "on_each_pair's_order": {"agree": 0, "disagree": 0, "too_close_to_tell": 3}, "mean_difference": -0.163, "mean_absolute_difference_as_percent_of_the_mean_size": 8.6, "mean_absolute_difference_in_changes_between_members_as_percent_of_their_mean_size": null}, "rev-vdW-DF2 against r²SCAN+rVV10": {"on_each_member's_sign": {"agree": 3, "disagree": 0}, "on_each_pair's_order": {"agree": 0, "disagree": 0, "too_close_to_tell": 3}, "mean_difference": 0.36, "mean_absolute_difference_as_percent_of_the_mean_size": 18.9, "mean_absolute_difference_in_changes_between_members_as_percent_of_their_mean_size": null}, "RPBE against r²SCAN+rVV10": {"on_each_member's_sign": {"agree": 3, "disagree": 0}, "on_each_pair's_order": {"agree": 0, "disagree": 0, "too_close_to_tell": 3}, "mean_difference": 1.1, "mean_absolute_difference_as_percent_of_the_mean_size": 57.5, "mean_absolute_difference_in_changes_between_members_as_percent_of_their_mean_size": null}}}]}